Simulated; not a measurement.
{"formula": "Ba2MnO4", "space_group": "Pna2_1", "property": "magnetic ordering temperature, exchange couplings and magnons", "method": {"name": "r²SCAN+U (U = 1.7 eV on Mn) fit to collinear orders' energies, with a classical Monte Carlo", "program": "The DFT code and UppASD 6.0.2", "known_error": "On oxides and fluorides with a U it was mostly too low, and came within a quarter of the measured ordering temperature for 7 of 9 in our first test but only 1 of 11 in a second, where it gave 0.1 to 2 times the measured one, and it was far too high for a ferromagnetic iodide."}, "notes": ["These values belong to the calculated collinear order, which may well not be the real one, and another order would have others.", "The couplings are from the energies of collinear orders, with the relaxed crystal held. 21 runs were made, in cells of up to 56 atoms. The k-meshes have 12 to 24 points.", "The model leaves out anisotropy, which can hold a collinear order against a small gain.", "The Curie–Weiss temperature is much rougher than an ordering temperature, and can have the wrong sign where couplings compete.", "A coupling's neighbours are the number of such pairs that an atom of its first site has, on average.", "With the same couplings, quantum spins S would have mean-field and Curie–Weiss temperatures (S + 1)/S times as large as these classical ones.", "With a U the couplings and magnons may still be too strong. Classical spins order too low, which can hide that in the temperature.", "The remaining notes are on the crystal's structure and ground state.", "In our tests on oxides, the gap in r²SCAN with a U missed measured ones by 0.5 eV on average, and was about as often too wide as too narrow.", "r²SCAN+U can choose the wrong magnetic order, or give one to a crystal that really has none."], "caution": "Some of these results are doubtful; see the notes after them.", "structure": {"cell": {"a": 7.605, "b": 10.42, "c": 5.949}, "sites": [["Ba", "4a", 0.0043, 0.1954, 0], ["Ba", "4a", 0.1459, 0.4263, 0.4855], ["Mn", "4a", 0.2146, 0.0785, 0.4883], ["O", "4a", 0.0134, 0.9223, 0.9198], ["O", "4a", 0.177, 0.4267, 0.0065], ["O", "4a", 0.1895, 0.6497, 0.23], ["O", "4a", 0.1976, 0.6463, 0.7415]], "relaxed_in": "r²SCAN+U (U = 1.7 eV on Mn)", "starting_structure": "a guess, made by putting other elements into another crystal's structure, and relaxing or resizing it with learned potentials"}, "values": {"neel_temperature_K": null, "mean_field_temperature_K": null, "curie_weiss_temperature_K": -6.2, "model_keeps_the_order": false, "magnon_bandwidth_meV": null, "mean_spins_with_what_they_induce_μB": {"Mn": 3.0}, "chief_couplings": [{"pair": "Mn–Mn", "distance_Å": 4.71, "neighbours": 2, "spins": "opposed", "J_meV": -0.05}, {"pair": "Mn–Mn", "distance_Å": 5.22, "neighbours": 2, "spins": "parallel", "J_meV": -0.05}, {"pair": "Mn–Mn", "distance_Å": 5.51, "neighbours": 2, "spins": "opposed", "J_meV": -1.77}, {"pair": "Mn–Mn", "distance_Å": 5.95, "neighbours": 2, "spins": "parallel", "J_meV": 0.77}, {"pair": "Mn–Mn", "distance_Å": 6.02, "neighbours": 2, "spins": "opposed", "J_meV": 0.12}, {"pair": "Mn–Mn", "distance_Å": 6.02, "neighbours": 2, "spins": "opposed", "J_meV": 0.03}, {"pair": "Mn–Mn", "distance_Å": 7.61, "neighbours": 2, "spins": "parallel", "J_meV": -0.1}, {"pair": "Mn–Mn", "distance_Å": 7.83, "neighbours": 2, "spins": "parallel", "J_meV": -0.04}, {"pair": "Mn–Mn", "distance_Å": 7.91, "neighbours": 2, "spins": "parallel", "J_meV": 0.28}]}, "ground_state": {"method": "r²SCAN+U", "program": "dft", "energy_above_hull_meV_per_atom": 87, "magnetic_order": "antiferromagnetic"}, "notes_on_the_results": {"notes": ["They are fitted to E = −Σ J e·e over pairs of unit vectors, so a positive J favours parallel spins. There are 11 couplings, out to 9.3 Å, which take in those of longer bonds. Of the couplings, 2 are too small to tell from none, and taken as none. The fit has no separate term for one bond within that reach, at 7.91 Å, so its coupling is either missing or taken in by others. The fit misses the energies by 0.02 meV per spin, where those energies span 4.1 meV per spin. One of the orders lies 0.08 meV per spin below the calculated order.", "All of one atom's couplings add up to: Mn +5.04 meV. In such a sum each counts as positive where it favours this order. In the model, parallel spins lie 3.3 meV per spin above this order, with the structure held.", "Cooled in UppASD, the model ends in a spiral or canted state, 0.08 meV per spin below this order. That gain is 3.0% of the cooled state's energy. In that state the Mn–Mn pairs at 7.61 Å that are parallel in this order have a mean cosine of −0.98, and the Mn–Mn pairs at 7.91 Å that are parallel in this order have a mean cosine of +0.10.", "In a classical Monte Carlo (UppASD) the cooled state orders at 4.4 K, against 20 K in mean field. Since that state isn't the collinear order that was calculated, neither of its temperatures is given as a value. In one direction its order has next to no stiffness, since its layers or chains are hardly coupled or since couplings cancel, and a lone layer or chain of such spins never quite orders. So the Monte Carlo's figure is only an estimate: the temperature at which the order spreads across the finite sample that was simulated, or across one of its layers. Whether and where the real crystal orders would depend on its anisotropy and on quantum fluctuations, which are left out.", "The remaining notes are on the crystal's structure and ground state.", "Another structure of this formula, one from the Materials Project in space group I4/mmm, lies 61 meV per atom below the crystal."]}, "run_times": {"this_property": ["r²SCAN+U single point, 20 runs (spin-polarised): from 18 s (28 atoms, 24 k-points) to 66 s (56 atoms, 12 k-points) on 16 vCPUs (Intel Xeon), summing to 14 min.", "r²SCAN+U single point (28 atoms, 24 k-points, spin-polarised): 53 s on 4 vCPUs (Intel Xeon).", "UppASD, classical Heisenberg Monte Carlo temperature scan with the model's ground state (4 spins and 36 couplings per cell, supercells of some thousands of spins): 1.8 min on 16 vCPUs (AMD EPYC).", "Together these used 4.4 vCPU-hours."]}}